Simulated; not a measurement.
{"property": "capture of carriers at a defect's level", "host": "monoclinic HfO₂", "formula": "HfO2", "space_group": "P2_1/c", "defect": "Sc on a site of Hf next to Zr on a site of Hf", "symbol": "Sc_Hf–Zr_Hf", "level": "(0/-1)", "series": ["Capture at the levels of Sc_Hf–Zr_Hf in monoclinic HfO₂", "Capture at the (0/-1) level of Sc_Hf in monoclinic HfO₂, alone and with a neighbouring defect", "Capture at the (0/-1) level of Zr_Hf in monoclinic HfO₂, alone and with a neighbouring defect"], "method": "Every value is calculated by DFT, and not measured, in our plane-wave PAW DFT code. Each is under its method's name: the screened hybrid HSE06; DD-r²SCAN, which is r²SCAN with a share of 1/ε∞ = 0.22 of unscreened exact exchange; the middle-range hybrid HISS; or plain r²SCAN, whose gap is too narrow. The cell has 144 sites, on r²SCAN's lattice, with one mean-value k-point and smooth cutoffs centred on 510 eV (HSE06 and HISS) and 540 eV (DD-r²SCAN and r²SCAN). Each charge's start came from a search of many sites, shapes and spins in r²SCAN and HSE06, on an earlier build. HSE06 relaxed those starts. To find two states that a downhill path joins, one charge's structure is then given the other charge and relaxed. Each method relaxed both states at those spins, and followed each along the line through the minima, with closed shells kept unpolarised. Lower electronic states were searched for at both minima's structures, and not at the other points. The points take a looser SCF tolerance than the default, which moved a test's energy by under 0.2 meV. Where the carrier leaves its orbital on the defect, the difference of the two curves is extended as a straight line. Levels have Kumagai and Oba's correction (Phys. Rev. B 89, 195205), and count from that method's own band edges. The ions beyond the cell are added, as a second vibration that a point charge displaces, to the relaxation energies, Huang–Rhys factors, light, barriers and cross-sections. Cross-sections follow Alkauskas, Yan and Van de Walle (Phys. Rev. B 90, 075202), on each method's anharmonic curves. All take HSE06's electron–phonon coupling with the bands within 26 meV of the edge, uncorrected for the cell's charge, and a point charge's Sommerfeld factor at HSE06's harmonic mean mass. That analysis is by our own code. There is no spin–orbit coupling, dispersion term, vibrational entropy or narrowing of the gap by vibrations.", "lab_check": {"result": "This kind missed most of the marks that were set before it was compared with measurements. Only its levels passed. The figures are HSE06's, mostly for Si, Ge and GaN, and no gate oxide or silicon nitride was checked.", "levels": "Passed in HSE06 and DD-r²SCAN, and missed in the other two. 55 of 57 were found, and missed by 0.13 eV on average (10% of the gap), and by up to 0.67. DD-r²SCAN's missed by 0.13, HISS's by 0.18 and r²SCAN's by 0.28. Differences within a host missed by 0.14 eV, which is 90% of their mean size, though those over 0.2 eV had the right sign in 93% of pairs. The only three in oxides (Ga₂O₃ and ZnO) were all about 0.4 eV too shallow (34 to 71% of their depth). HSE06's gaps of GaN and AlN are 8% too narrow, and the other hybrids' 5 to 16% too wide. Oxides' gaps may be further off.", "relaxation_energies": "Missed. 20 were too large by 0.17 eV on average (53% of the measured mean), as an offset and not a factor, and the other hybrids' were larger still. In GaN about 0.07 eV of that comes from how the measured ones are defined. Changes within a host were good to 28%, and those over 0.1 eV had the right sign in 96% of pairs. Ten phonon energies were 37% too low, largely as they leave out the ions beyond the cell.", "light": "Missed. All 16 energies were too low, by 0.45 eV on average (17%; DD-r²SCAN's missed by 12% and HISS's by 11%) and by up to 1.3 in ZnO, though changes over 0.2 eV within a host all had the right sign. Ten widths in GaN were within 11% on average, but their order was unreliable.", "cross_sections": "Missed badly. 30 of 44 got a value. The 16 that release under three times their relaxation energy were off by a median factor of 10, and by up to 10⁵. The other 14 were off by a median factor of about 6,000, and by up to 10¹⁰ or more, nearly all too low, as were all 7 at attractive centres.", "barriers": "Missed. The cross-sections' own had a value for only 11, which missed by 0.02 eV on average, or as much as their size. Of the 16 classical barriers on the curves, 8 were under 0.1 eV, and the rest were 0.12 to 2.3 eV. So a high barrier or a small cross-section here doesn't show that the real capture is slow."}, "known_error": "A random sample, of 69 levels of 25 defects, was repeated in HSE06 in a cell about twice as large, at one k-point. In gaps over 2 eV the levels moved by 0.3% of the gap on average, the relaxation energies by 1.5% of their mean and the barriers by 5% of theirs. In narrower gaps those were 1.3%, 7% and 27%, the last mostly in a few cases. Cross-sections typically moved under twofold, but at worst by over 10⁵ (in Ge). By the later, fuller set of those repeats, about one in nine distances between the minima, and one in seven Huang–Rhys factors, moved by 10% or more. Searching 26 crossings in all coordinates changed their barriers by about 20% of their mean, and lowered 5 by over 0.1 eV. In a small cell, VASP's HSE06 repeated 172 sums of the two relaxation energies to 0.3% of their mean in the wider gaps, and to 0.5% in the narrower. In one more it ended in another electronic state, and was 55% higher. A barrier that rests on an extended curve is rough. Searching 61 defects again, with three times the random moves, found a lower state at 7 of their 183 stable charges (4%).", "definitions": "Q is the mass-weighted distance along the straight line from the higher charge's minimum (x = 0) to the lower's (x = 1). A charge's relaxation energy is its energy at the other's structure above its own minimum. Its phonon energy is from the cell's curvature along Q about that minimum, and its Huang–Rhys factor counts the phonons in its relaxation. A barrier on the curves is the least classical energy at which the two states meet, with the carrier at its band's edge. Tunnelling or a crossing off the line can make a real activation energy far lower, and a repulsive centre's field adds to it. Marcus's is (released − λ)²/4λ, for the mean relaxation energy λ, where the two are within twofold. A capture is inverted if it releases more than the final charge's relaxation energy. Light's energies are vertical ones, between the level and that band's edge. They're given where they lie in the gap and both charges keep the carrier on the defect, and don't show that it glows. A width is at half height, for a Gaussian. It takes one vibration along the line for all those in the cell, and so is narrower than they would give wherever soft and stiff ones both take part. A cross-section is for direct capture by many phonons alone, into one final structure, and is the coefficient over √(3kT/m), with the density-of-states mass. It leaves out capture through excited or hydrogen-like states, other vibrations, Auger capture and light, so a real one can be far larger. The carrier is taken to be in its band, though many oxides trap holes by themselves. A host's atom between the sites, with an empty site beside it, has sometimes just swung aside by about 1 Å, with its bonds whole. A small v is a vacancy.", "notes_with_values_in_HSE06_unless_they_name_another_method": ["In this host HSE06 traps a hole with no defect, about 0.11 eV from its band's edge. So a defect binds one only by as much as its level is deeper than that."], "band_gap_eV": {"HSE06": 5.72, "DD-r²SCAN": 6.58, "HISS": 6.58, "r²SCAN": 4.59}, "level_above_valence_band_eV": {"HSE06": 0.57, "DD-r²SCAN": 1.06, "HISS": 1.11}, "distance_between_the_minima_u½Å": {"HSE06": 2.99, "DD-r²SCAN": 3.13, "HISS": 3.23}, "longest_move_of_an_atom_Å": {"HSE06": 0.16, "DD-r²SCAN": 0.16, "HISS": 0.17}, "part_of_each_relaxation_energy_from_ions_beyond_the_cell_eV": 0.28, "states": [{"charge": 0, "net_spin_μB": 1, "structure_in_HSE06": "One Sc lies on a 7-fold site of Hf, with 7 O at 2.05 to 2.33 Å. One Zr lies on a 7-fold site of Hf, with 7 O at 2.01 to 2.28 Å. Those two atoms are 3.41 Å apart.", "relaxation_is_a_rough_one_from_an_extended_curve_in": "HSE06, DD-r²SCAN and HISS", "relaxation_energy_eV": {"HSE06": 1.04, "DD-r²SCAN": 1.11, "HISS": 1.36}, "phonon_energy_meV": {"HSE06": 28, "DD-r²SCAN": 29, "HISS": 30}, "Huang_Rhys_factor": {"HSE06": 31.0, "DD-r²SCAN": 32.0, "HISS": 39.0}}, {"charge": -1, "net_spin_μB": 0, "structure_in_HSE06": "One Sc lies on a 7-fold site of Hf, with 7 O at 2.06 to 2.32 Å. One Zr lies on a 7-fold site of Hf, with 7 O at 2.01 to 2.29 Å. Those two atoms are 3.38 Å apart.", "relaxation_energy_eV": {"HSE06": 1.27, "DD-r²SCAN": 1.37, "HISS": 1.47}, "phonon_energy_meV": {"HSE06": 31, "DD-r²SCAN": 32, "HISS": 32}, "Huang_Rhys_factor": {"HSE06": 35.0, "DD-r²SCAN": 38.0, "HISS": 40.0}}], "electron_capture": {"reaction": "Sc_Hf–Zr_Hf(0) + e⁻ → Sc_Hf–Zr_Hf(-1)", "centre": "neutral", "energy_released_eV": {"HSE06": 5.15, "DD-r²SCAN": 5.52, "HISS": 5.47}, "barrier_on_the_curves_eV": {"HSE06": "over 2.5", "DD-r²SCAN": "over 2.5", "HISS": "over 2.5"}, "Marcus's_barrier_eV": {"HSE06": "over 2.5", "DD-r²SCAN": "over 2.5", "HISS": "over 2.5"}, "emitted_light_eV": {"HSE06": 3.88, "DD-r²SCAN": 4.15, "HISS": 4.0}, "its_width_at_0_K_eV": {"HSE06": 0.55, "DD-r²SCAN": 0.56, "HISS": 0.57}, "doubts_on_the_cross_section": "In HSE06 the capture releases over three times its relaxation energy, where one vibration gives far too little, and other routes usually take over.", "direct_multiphonon_cross_section_at_300_K_cm²": {"HSE06": "under 1e-24", "DD-r²SCAN": "under 1e-24", "HISS": "under 1e-24"}, "in_HSE06": {"coupling_eV_per_u½Å": 0.0055, "coupling_taken_at": "Sc_Hf–Zr_Hf(0)", "Sommerfeld_factor_at_300_K": 1.0}}, "hole_capture": {"reaction": "Sc_Hf–Zr_Hf(-1) + h⁺ → Sc_Hf–Zr_Hf(0)", "centre": "attractive", "energy_released_eV": {"HSE06": 0.57, "DD-r²SCAN": 1.06, "HISS": 1.11}, "barrier_rests_on_an_extended_curve_in": "HSE06, DD-r²SCAN and HISS", "barrier_on_the_curves_eV": {"HSE06": 0.06, "DD-r²SCAN": 0.0, "HISS": 0.01}, "Marcus's_barrier_eV": {"HSE06": 0.07, "DD-r²SCAN": 0.01, "HISS": 0.02}, "absorbed_light_that_frees_the_carrier_eV": {"HSE06": 1.84, "DD-r²SCAN": 2.43, "HISS": 2.57}, "doubts_on_the_cross_section": "A value over 1.4e-14 cm² passes what s-wave scattering allows at 300 K, so it only shows that the capture is very fast.", "direct_multiphonon_cross_section_at_300_K_cm²": {"HSE06": 2.9e-13, "DD-r²SCAN": 2.7e-12, "HISS": 1.5e-12}, "its_range_among_the_hybrids_in_decades": 1.0, "in_HSE06": {"coupling_eV_per_u½Å": 0.069, "coupling_taken_at": "Sc_Hf–Zr_Hf(0)", "Sommerfeld_factor_at_300_K": 15.0, "coefficient_at_300_K_cm³_per_s": 1.9e-06, "cross_section_cm²": {"150 K": 3.4e-13, "450 K": 2.6e-13}, "its_activation_energy_near_300_K_eV": -0.01}}, "agreement_between_methods": {"the_level_lies": {"in the gap's lower half": "HSE06, DD-r²SCAN and HISS"}, "the_lower_barrier_on_the_curves_is": {"the hole's": "HSE06, DD-r²SCAN and HISS"}, "the_electron's_capture_is": {"inverted": "HSE06, DD-r²SCAN and HISS"}, "the_hole's_capture_is": {"not inverted": "HSE06, DD-r²SCAN and HISS"}, "range_of_λ_among_the_hybrids_as_percent_of_its_mean": 20}, "atoms_in_HSE06": {"orbital_that_takes_the_carrier": "By Löwdin's projections at x = 0.5 and one k-point, which can make like atoms differ, it has 57% on O10 (mostly p), 6% on O14 (mostly p), 6% on O13 (mostly p) and 6% on O2 (mostly p), and 6% on the half of the atoms that is furthest from the defect.", "bonds_and_near_distances_that_change_most_Å_from_0_to_-1": ["Hf1–O10 2.235 → 2.095", "O5–Sc1 2.145 → 2.275", "O10–Sc1 2.187 → 2.057", "Hf2–O10 2.145 → 2.017", "Hf2–O15 2.176 → 2.274", "Hf2–O16 2.086 → 2.181"], "columns": "atom | place at x = 0, in Å from the defect's middle | move to x = 1, in Å | moments at x = 0 and 1, in μB | Bader charges likewise", "nearest_atoms": ["Sc1 | 0.18 -1.12 -1.27 | 0.09 0.10 -0.05 | 0.00 0.00 | 2.18 2.18", "Zr1 | -0.18 1.12 1.27 | 0.01 0.00 -0.01 | 0.00 0.00 | 2.73 2.72", "O1 | 1.01 -0.33 0.54 | 0.00 -0.03 0.04 | 0.03 0.00 | -1.33 -1.34", "O2 | 1.99 -2.07 -1.07 | 0.01 -0.04 0.03 | 0.03 0.00 | -1.34 -1.35", "O3 | 1.53 2.25 1.59 | 0.01 -0.01 -0.02 | 0.00 0.00 | -1.35 -1.36", "O4 | -0.44 -2.52 -2.75 | 0.02 0.02 -0.01 | 0.00 0.00 | -1.41 -1.41", "O5 | -0.87 -2.59 -0.11 | 0.01 0.00 -0.01 | 0.00 0.00 | -1.40 -1.40", "O6 | 0.56 0.48 3.17 | -0.01 0.02 0.01 | 0.00 0.00 | -1.35 -1.36", "O7 | -0.83 2.62 -0.14 | 0.00 0.01 0.00 | 0.00 0.00 | -1.41 -1.41", "O8 | -1.76 0.02 2.28 | 0.00 0.00 0.00 | 0.00 0.00 | -1.40 -1.41", "O9 | -1.36 0.10 -0.33 | 0.01 0.01 0.00 | 0.00 0.00 | -1.41 -1.41", "O10 | 1.49 0.45 -2.04 | -0.07 0.06 -0.01 | 0.77 0.00 | -0.85 -1.36", "O11 | -1.28 2.70 2.49 | 0.00 0.01 0.00 | 0.00 0.00 | -1.41 -1.41", "O12 | -0.86 0.06 -2.98 | -0.06 0.00 -0.01 | 0.00 0.00 | -1.41 -1.41", "Hf1 | 0.65 1.18 -3.98 | 0.03 -0.05 0.07 | 0.00 0.00 | 2.77 2.77", "O13 | 1.94 3.00 -1.03 | 0.03 0.10 -0.01 | 0.05 0.00 | -1.34 -1.36", "O14 | 1.85 -0.35 -4.60 | 0.01 -0.01 -0.07 | 0.05 0.00 | -1.34 -1.36", "Hf2 | 3.26 1.63 -1.76 | -0.14 -0.06 -0.01 | 0.01 0.00 | 2.75 2.76", "O15 | 4.29 2.64 -0.14 | -0.02 -0.02 0.01 | 0.00 0.00 | -1.41 -1.41", "O16 | 4.74 2.72 -2.75 | -0.03 -0.02 0.00 | 0.00 0.00 | -1.40 -1.41"]}, "curves_in_HSE06": {"columns": "x | Q in u½Å | the cell's energy in eV above its own minimum, of Sc_Hf–Zr_Hf(0) | of Sc_Hf–Zr_Hf(-1). Brackets mark a point that the curve leaves out, as one charge's electrons are changing their state there or before it, and a dash one that wasn't obtained.", "points": ["-1.71 | -5.11 | 2.604 | 6.706", "-1.26 | -3.77 | 1.403 | 4.754", "-0.83 | -2.50 | 0.606 | 3.188", "-0.43 | -1.28 | 0.156 | 1.969", "0.00 | 0.00 | 0.000 | 0.991", "0.25 | 0.75 | 0.049 | 0.566", "0.50 | 1.49 | 0.182 | 0.256", "0.75 | 2.24 | (0.341) | 0.065", "1.00 | 2.99 | (0.417) | 0.000", "1.37 | 4.09 | (0.573) | 0.148", "1.74 | 5.19 | (1.014) | 0.612", "2.10 | 6.29 | (1.787) | 1.413", "2.48 | 7.40 | – | 2.616"]}, "host_crystal": {"primitive_cell_Å": ["5.1136 0.0000 -0.0068", "0.0000 5.1816 0.0000", "-0.8647 0.0000 5.2237"], "supercell_matrix": [[-1, 2, -1], [1, 2, 1], [2, -1, -1]], "nearest_image_Å": 12.4, "means_over_directions_in_r²SCAN": {"optical_permittivity": 4.55, "static_permittivity": 17.6, "mean_longitudinal_optical_phonon_meV": 83}, "masses_of_one_band_and_valley_in_HSE06": {"electron": {"density_of_states": 1.6, "harmonic_mean": 1.3}, "hole": {"density_of_states": 3.1, "harmonic_mean": 2.7}}}, "notes_on_the_results": {"notes_with_values_in_HSE06_unless_they_name_another_method": ["In r²SCAN a carrier spread over the cell on relaxing, so there are no values."]}, "run_times": ["HSE06 relaxation and search for lower electronic states in our DFT code, 3 runs (144 atoms): 33 to 40 s each on one H100.", "HSE06 in our DFT code: both charges' relaxations, the points of both curves, and the searches for lower electronic states (144 atoms): 246 s on one H100.", "HSE06 relaxation of the perfect supercell, and band edges in the primitive cell, in our DFT code (144 atoms): 19 s on one H200.", "HSE06 electron–phonon couplings with the band edges in our DFT code (144 atoms): 126 s on one H100.", "DD-r²SCAN in our DFT code: both charges' relaxations, the points of both curves, and the searches for lower electronic states (144 atoms): 310 s on one H100.", "DD-r²SCAN relaxation of the perfect supercell, and band edges in the primitive cell, in our DFT code (144 atoms): 17 s on one H200.", "HISS in our DFT code: both charges' relaxations, the points of both curves, and the searches for lower electronic states (144 atoms): 334 s on one H100.", "HISS relaxation of the perfect supercell, and band edges in the primitive cell, in our DFT code (144 atoms): 49 s on one H200.", "r²SCAN in our DFT code: both charges' relaxations, the points of both curves, and the searches for lower electronic states (144 atoms): 1,183 s on 32 vCPUs (Intel Xeon 6975P-C).", "r²SCAN relaxation of the perfect supercell, and band edges in the primitive cell, in our DFT code (144 atoms): 20 s on 32 vCPUs (AMD EPYC)."]}